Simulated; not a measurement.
{"formula": "YTaPt6", "space_group": "P4/mmm", "property": "optical response and colour of a metal", "method": {"name": "r²SCAN", "program": "dft", "known_error": "In our tests on 21 metals, its reflectance near 633 nm missed the measured one by 4 percentage points in the median, but by 19 to 28 in copper, TiN and AuAl₂, and in an earlier test by 38 in VN."}, "notes": ["The spectrum is that of independent particles, without local fields or spin–orbit coupling. The free electrons' damping isn't calculated, but taken as 0.1 eV. The transitions between bands are smeared by 0.1 eV, and their lifetimes, which would smooth peaks and dips, are left out.", "A reflectance is a flat surface's at normal incidence, and the colour is that of its mirror reflection in daylight. They and ε are means over polarisations. The film is free-standing and has that mean ε, and the sunlight is AM1.5G. The sphere is far smaller than the wavelength, and a value for a range is a mean over photon energy.", "The lowest plasmon is taken as the first energy at which ε₁ rises through zero with an ε₂ under 2, or under 5 if that zero is sharp. The strongest peak of energy loss can lie far higher. Over 8 eV ε₁ often grazes zero, so the plasmon can be many eV wide, and another zero could have counted. Its energy hasn't been tested against measurement."], "structure": {"cell": {"a": 4.031, "c": 8.078}, "sites": [["Y", "1a", 0, 0, 0], ["Ta", "1b", 0, 0, 0.5], ["Pt", "1c", 0.5, 0.5, 0], ["Pt", "1d", 0.5, 0.5, 0.5], ["Pt", "4i", 0, 0.5, 0.2656]], "relaxed_in": "r²SCAN", "starting_structure": "a calculated one from the Alexandria database"}, "values": {"unscreened_plasma_energy_of_free_electrons_eV": 1.93, "least_unscreened_plasma_energy_over_polarisations_eV": 1.87, "polarisation_of_plasmon_and_onset": "none, as they are those of the mean ε", "lowest_plasmon_eV": 13.18, "interband_onset_eV": null, "reflectance_percent": {"450 nm": 62, "550 nm": 59, "633 nm": 55, "650 nm": 55}, "permittivity_at_633_nm": {"ε1": 23, "ε2": 29}, "interband_ε2": {"0.5 eV": 8.8, "0.75 eV": 14, "1 eV": 19, "1.25 eV": 30, "1.5 eV": 31, "2 eV": 30, "3 eV": 27, "5 eV": 9.7}, "colour_CIELAB": {"L*": 81, "a*": -2, "b*": -3, "C*": 4}, "sunlight_absorbed_by_an_opaque_piece_percent": 43, "daylight_through_a_10_nm_film_percent": 10, "width_of_hyperbolic_range_eV": 0.0, "absorption_of_a_small_sphere_in_water_um2_per_um3": {"400 to 700 nm": 6.6, "700 to 1350 nm": 2.1}, "mean_interband_ε2_from_800_to_2500_nm": 21}, "ground_state": {"method": "r²SCAN", "program": "dft", "energy_above_hull_meV_per_atom": 6, "magnetic_order": "none"}, "notes_on_the_results": {"notes": ["The free electrons' plasma energy is 1.93 eV (2.0 across c and 1.9 along c). The mean ε₁ first rises through zero at 0.27 eV, but with an ε₂ of 21 that is too damped to count as a plasmon. The lowest zero that is sharp, or has little loss, is the plasmon at 13.18 eV.", "Up to 8 eV, the mean ε₂ of the transitions between bands has a local peak of 41 at 2.5 eV. It is already over 1 at 0.3 eV, the lowest energy that is looked at, so no onset is given. A clear window, in which it stays under 1 just above the plasmon, is looked for only where the plasmon lies under 5 eV.", "The absorption of a small sphere of it in water has no strong, clear peak between 0.5 and 5 eV, but rises to 52 μm² per μm³ by 5 eV. The sphere's plasmon needs ε₁ near −3.5 and a small ε₂.", "From 2.67 eV to 3.04 eV, ε₁ is negative for one polarisation and positive for another. But to count as hyperbolic it has to be larger in size than ε₂ in both, and no such range is 0.05 eV wide. Within that stretch it comes nearest at 2.84 eV, where ε is −5.8 + 33i across c and 3.7 + 28i along c."]}, "run_times": {"this_property": ["r²SCAN single point with independent-particle optics (8 atoms, 486 k-points, 80 empty bands, k·p interpolation between the k-points): 43 min on 4 vCPUs (AMD EPYC)."]}}